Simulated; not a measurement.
{"formula": "TiRuTe", "space_group": "F-43m", "property": "piezoelectric response", "method": {"name": "r²SCAN, from the Berry phases and stresses of strained cells, the Born charges and the vibrations at Γ, at 0 K", "program": "dft", "known_error": "In our tests of r²SCAN on three crystals like wurtzite, d₃₃ was 2 to 20% from the measured one, and a soft crystal's coefficients, or those whose electrons' and atoms' parts largely cancel, can be much further off."}, "notes": ["The coefficients are the independent ones of one domain, in Voigt's notation, with x along a and y in the plane of a and b. e is for a held strain, and d for a free crystal. Both change sign in the inverted crystal.", "The values leave out spin–orbit coupling."], "caution": "The crystal's structure or ground state is in some doubt; see the notes after the results.", "values": {"largest_longitudinal_e_C_per_m2": 1.76, "largest_longitudinal_d_pC_per_N": 15.2, "largest_shear_d_pC_per_N": 26.3, "size_of_hydrostatic_d_pC_per_N": 0.0, "largest_longitudinal_g_mV_m_per_N": 50.6, "largest_thickness_coupling_k2_percent": 4.8, "largest_shear_thickness_coupling_k2_percent": 13.4, "largest_clamped_film_e31f_C_per_m2": 1.93, "largest_harvesting_figure_GPa": 13.4, "e_C_per_m2": {"e14": -1.52}, "d_pC_per_N": {"d14": -26.3}, "elastic_constants_GPa": {"C11": 241, "C12": 118, "C44": 58.0}}, "structure": {"cell": {"a": 6.103}, "sites": [["Ti", "4a", 0, 0, 0], ["Ru", "4c", 0.25, 0.25, 0.25], ["Te", "4b", 0.5, 0.5, 0.5]], "relaxed_in": "r²SCAN", "starting_structure": "a calculated one from the Open Quantum Materials Database"}, "ground_state": {"method": "r²SCAN", "program": "dft", "energy_above_hull_meV_per_atom": 40, "magnetic_order": "none"}, "notes_on_the_results": {"notes": ["The longitudinal e is largest in size along [111], at −1.76 C/m². Of that, −0.45 comes from the electrons with the atoms held, and −1.31 from the atoms' shifts, to which the vibration at 232 cm⁻¹ (52% Ti and 46% Ru, by kinetic energy) gives −0.86.", "A plate's most nearly longitudinal thickness vibration has a coupling k² of up to 4.8%, with the plate's normal along [111]. Along it, the static permittivity with the cell held is 29.3, and the stiffness against stretching is 236 GPa. A shear thickness vibration's k² is up to 13.4%, with the normal along [110]. Its motion is along (x, y, z) = (0.00, 0.00, 1.00), with an e of 1.52 C/m² in size and a stiffness at zero field of 58.0 GPa. The static permittivity along that normal is 29.3.", "In a film that its substrate holds in the plane, the transverse coefficient e₃₁,f, which is the charge on its faces for a stretch in the plane, is up to 1.93 C/m² in size, with the film's normal along (x, y, z) = (0.46, 0.46, 0.75). With that normal, e₃₁,f is +1.93 C/m² for a stretch along (x, y, z) = (0.71, −0.71, 0.00), against +1.09 for one across that. Of the +1.93, +0.49 comes from the electrons with the atoms held, and +1.44 from the atoms' shifts, to which the vibration at 232 cm⁻¹ (52% Ti and 46% Ru, by kinetic energy) gives +0.94. The harvesting figure e₃₁,f²/ε is up to 13.4 GPa, with the normal along (x, y, z) = (0.47, 0.47, 0.74), where the film's relative permittivity is 31.3.", "In size, the largest longitudinal d is 15.2 pC/N, along [111]. The largest voltage coefficient g of a plate with electrodes on its faces, which is d over the free crystal's permittivity, both along its normal, is 50.6 mV m/N, along [111]. The largest shear coefficient of any cut is 26.3 pC/N in size, with the field along [001], and the shear in the plane normal to the field. The crystal isn't polar, so an equal pressure on all sides gives no polarisation.", "The remaining notes are on the crystal's structure and ground state.", "Without spin–orbit coupling, a narrow gap in r²SCAN of a compound of Sb, Te, Hg or Tl can be too wide as well as too narrow."]}, "run_times": {"this_property": ["r²SCAN DFPT Γ-point phonons, permittivity and Born charges with their ground state (3 atoms, 7×7×7 k-mesh, further k-points of its own for the field's response): 20 s on 4 vCPUs (Intel Xeon).", "r²SCAN single point with Berry-phase polarisation, 3 runs (3 atoms, 8×8×8 k-mesh): 6 to 10 s each on 4 vCPUs (Intel Xeon), summing to 26 s.", "Together these used 3.1 vCPU-minutes."]}}